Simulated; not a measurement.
{"formula": "Ba2ZnMoO6", "space_group": "Fm-3m", "property": "point defect", "of": {"defect": "Li on Zn's site"}, "method": {"name": "HSE06 supercell at one k-point, with the atoms held where r²SCAN left them after a search in PBEsol, and corrected for its size", "program": "VASP 6.6.1, with our DFT code for the band gap and the permittivities, and pydefect 0.10.1 for the correction", "known_error": "Only two deep acceptors' levels were checked, which were 0.06 and 0.13 eV deeper than measured."}, "notes": ["Only the nearest neighbours are listed, so longer bonds may be left out.", "In such a compound of Mo, HSE06's gap may be too wide as well as too narrow, and the levels' depths err with it.", "The remaining notes are on the crystal's structure and ground state.", "The gap in r²SCAN is typically 20 to 30% too narrow, by our tests."], "caution": "Some of these results are doubtful; see the notes after them.", "values": {"host_band_gap_eV": 3.62, "stable_charges": null, "transition_levels": [{"charges": "+2/-1", "above_valence_band_eV": null, "below_conduction_band_eV": null}]}, "structure": {"cell": {"a": 8.111}, "sites": [["Ba", "8c", 0.25, 0.25, 0.25], ["Zn", "4a", 0, 0, 0], ["Mo", "4b", 0.5, 0.5, 0.5], ["O", "24e", 0.2626, 0, 0]], "relaxed_in": "r²SCAN", "starting_structure": "a calculated one from the Materials Cloud three-dimensional crystals database, as copied in the data set Massive Atomic Diversity"}, "ground_state": {"method": "r²SCAN", "program": "our DFT code", "energy_above_hull_meV_per_atom": 0, "magnetic_order": "none"}, "notes_on_the_results": {"notes": ["Charges from +3 to −1 were calculated, in a supercell of 60 atoms whose images lie 9.9 Å apart. There, at one mean-value k-point, away from Γ, VASP relaxed 15 defect structures with PBEsol, and then, with r²SCAN, the best at each charge that the defect held. A relaxation stops, often at its first step in the second functional, once it is predicted to gain under 4 meV more in the first or 8 meV in the second, and that gain is counted. One that runs out of steps may have up to 50 meV left. The size correction (after Kumagai and Oba) uses a static permittivity of 39.", "VASP then ran HSE06 on four of the defect's structures and on the perfect cell, with the atoms held. Those are the states that were stable in r²SCAN or might become so, and the hybrid hasn't tested any other charge. The valence-band top is the perfect cell's highest level, moved by r²SCAN's step from its k-point to the true top, and the gap of 3.6 eV is HSE06's by our DFT code.", "The study in r²SCAN has these doubts. The closed shell at a charge of +1 came out unstable beside a stable open one, from whose structure it wasn't started. So a lower form or spin of it may have been missed, and its energy and levels aren't settled. The hybrid ran only on its structures, so a level beside a charge of +1 isn't settled here either.", "As the Fermi level rises through the gap, the defect's charge seems to go from +2 to −1. (+2/−1) isn't settled, and came out 1.12 eV above the valence-band top and 2.50 eV below the conduction-band bottom. It takes more than one electron at once (negative U), and there the charge +1 lies 0.53 eV higher and 0 lies 0.53 eV higher.", "Counting from the valence-band top, the study from r²SCAN's energies, in the same gap, has (+2/−1) at 0.96 eV. Not all of that study's levels are settled.", "At a charge of −1, it has 6 O at 2.14 to 2.20 Å, where Zn had 6 O at 2.13 Å. At a charge of +2, with one unpaired electron and 89% of the atoms' spin on two O, it has 6 O at 1.89 to 2.31 Å, where Zn had 6 O at 2.13 Å, and lies 0.4 Å off the site, and one O atom has moved 1.6 Å off its site, and two O have formed a bond of 1.35 Å.", "At a charge of +2, HSE06 leaves a force of 1.7 eV/Å, net of any in the perfect cell, on an atom, so that state might gain up to some tenths of an eV by relaxing."]}, "run_times": {"this_property": ["Our DFT code, r²SCAN single point (10 atoms, 4×4×4 k-mesh): 4 s on 4 vCPUs (Intel Xeon 6975P-C).", "Our DFT code, HSE06 single point with band energies (10 atoms, 4×4×4 k-mesh, bands at 2 k-points): 24 s on 16 vCPUs (AMD EPYC).", "Our DFT code, r²SCAN single point with band energies (10 atoms, 5×5×5 k-mesh, bands at 4 k-points): 4 s on 4 vCPUs (AMD EPYC).", "Our DFT code, r²SCAN DFPT Γ-point phonons, permittivity and Born charges with their ground state (10 atoms, 5×5×5 k-mesh, further k-points of its own for the field's response): 19 s on 16 vCPUs (AMD EPYC).", "pydefect, finite-size charge corrections, 23 runs: 1 to 3 s each on 4 vCPUs, summing to 46 s.", "Its runs, timed or not, include those on the perfect crystal, and the semilocal search for the defect's structures."]}}